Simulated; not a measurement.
{"material": "amorphous Al₆₀Mg₃₄Zr₆ oxide", "nominal_atomic_percent": {"Al": 25.42, "Mg": 14.41, "O": 57.63, "Zr": 2.54}, "how_its_cells_were_made": "The learned potential PET-MAD-S 1.6 cooled 6 melts of about 102 atoms (starting temperature 3200 to 3400 K) at 69 to 74 K/ps, with its pressure corrected to DFT's, to 45% of their starting temperature, and then to 300 K in a few ps. VASP, in r²SCAN+rVV10 without spin, then relaxed each glass's atoms and volume at 0 K. Springs kept the hot anions from pairing. So fast a quench leaves more disorder than a real glass has, and the composition may really crystallise or unmix.", "cell": "Number 1 of 6. One cell's values scatter about the glass's.", "atoms_in_the_cell": {"Al": 26, "Mg": 15, "O": 58, "Zr": 2}, "structure": {"method": "A learned potential's quench, last relaxed in r²SCAN+rVV10 by our DFT code.", "cubic_cell_side_angstrom": 10.456, "positions_angstrom": {"Al": [[6.48, 8.81, 0.18], [1.65, 7.51, 5.75], [9.16, 1.47, 3.67], [3.55, 7.2, 1.27], [7.17, 5.5, 9.92], [2.13, 5.9, 8.38], [0.77, 10.24, 2.06], [8.68, 8.97, 3.35], [8.48, 2.79, 9.67], [8.32, 5.05, 7.35], [10.21, 3.07, 5.94], [4.71, 2.33, 6.16], [0.7, 2.6, 1.51], [9.44, 6.28, 5.23], [1.6, 4.73, 5.47], [3.04, 9.38, 3.79], [5.02, 5.13, 7.37], [8.67, 10.3, 8.67], [7.4, 2.14, 7.16], [0.71, 0.62, 9.59], [10.08, 7.93, 7.91], [5.76, 8.75, 2.64], [6.63, 6.9, 5.16], [8.42, 3.81, 1.85], [3.93, 7.91, 8.83], [2.01, 10.02, 6.98]], "Mg": [[2.34, 2.78, 8.22], [1.94, 1.56, 4.38], [0.97, 8.19, 10.33], [8.65, 7.14, 1.17], [0.91, 7.2, 2.74], [4.12, 6.41, 4.38], [0.17, 5.23, 10.24], [7.9, 9.53, 5.95], [6.89, 7.71, 8.05], [3.09, 0.98, 0.88], [6.95, 3.95, 4.52], [3.85, 4.26, 0.07], [5.81, 5.72, 1.88], [4.64, 9.4, 5.79], [4.87, 10.39, 8.35]], "O": [[2.28, 0.24, 2.81], [6.28, 8.32, 6.22], [3.4, 9.12, 7.68], [1.66, 0.86, 8.09], [3.76, 2.45, 4.69], [9.45, 6.4, 7.04], [2.75, 5.07, 4.24], [0.09, 6.78, 1.04], [7.56, 8.58, 2.03], [5.83, 7.14, 3.59], [10.16, 1.21, 2.18], [4.17, 3.54, 7.42], [8.28, 0.01, 4.13], [5.64, 4.92, 10.41], [3.61, 5.48, 1.65], [5.27, 5.81, 5.8], [7.8, 5.48, 5.46], [5.03, 0.7, 6.66], [7.52, 7.29, 10.02], [8.39, 7.76, 4.63], [0.49, 7.0, 4.58], [1.89, 6.01, 6.64], [3.16, 7.99, 5.06], [8.17, 0.62, 7.1], [8.79, 3.34, 6.98], [1.43, 10.02, 0.46], [1.82, 2.91, 2.78], [8.69, 4.6, 9.28], [10.26, 9.43, 9.15], [4.33, 1.1, 9.71], [2.06, 4.48, 9.4], [7.31, 10.25, 9.85], [2.88, 7.64, 10.18], [7.79, 5.41, 1.45], [3.92, 6.25, 8.26], [8.49, 8.7, 7.69], [4.36, 2.58, 1.31], [7.65, 2.64, 0.8], [1.42, 3.29, 6.51], [2.67, 8.04, 2.52], [6.72, 5.6, 8.03], [8.33, 3.03, 3.43], [0.69, 6.81, 8.91], [6.38, 2.87, 5.97], [10.38, 1.71, 4.9], [5.59, 4.38, 3.27], [1.53, 2.02, 0.07], [2.48, 10.37, 5.34], [6.95, 2.37, 8.85], [10.29, 8.93, 2.68], [4.79, 9.62, 3.81], [5.68, 10.17, 1.31], [0.84, 8.66, 6.79], [10.02, 3.83, 1.08], [5.47, 8.63, 9.11], [9.55, 1.42, 9.36], [10.31, 4.63, 5.06], [5.25, 7.7, 1.2]], "Zr": [[5.98, 1.44, 0.3], [3.74, 3.65, 3.06]]}}, "density": {"method": "The volume that VASP's r²SCAN+rVV10 gave after the learned potential's quench.", "known_error": "It was 4% from the measured density (root mean square) in 45 oxide glasses and dense films.", "g_per_cm3": 3.16}, "thermal_conductivity": {"method": "Calculated by the harmonic theory of Allen and Feldman, in r²SCAN+rVV10 without spin, by our plane-wave PAW DFT code. That relaxed the cell's atoms again at its volume, to 0.003 eV/Å, and found its force constants by perturbation theory, at 500 eV and Γ. They were interpolated to 4×4×4 wavevectors, with the long-ranged forces of the Born charges. A mode's diffusivity sums its couplings to the others by the heat flux, and we gave that sum's delta function a Gaussian's standard deviation of 1.4 meV, which is four spacings of the lower half of the modes. The modes have Bose–Einstein statistics, and the structure is frozen at every temperature. Anharmonicity, the long free paths of sound waves, any electrons' heat and a film's interfaces are left out.", "known_error": "It usually reads low, and it failed its check on films. For about 55 bulk oxide glasses at room temperature, it gave a median 0.8 of the measured value, and 0.65 to 1.1 for eight in ten. About a quarter of those were measured as diffusivities, which we multiplied by our own heat capacities. For 19 oxide and nitride films the median was 0.8 too, but that range was 0.5 to 1.6, and it predicted the changes between one laboratory's films no better than assuming none. In–Zn and In–Ga–Zn oxides read 0.45 to 0.75, and no oxide of Hf or Zr could be checked. Other temperatures are nearly unchecked, and the cold values can be much lower still, as Si₃N₄'s was at 100 K.", "at_300_k_w_per_m_k": 1.43, "along_x_y_and_z_at_300_k_w_per_m_k": [1.41, 1.4, 1.48], "by_temperature_w_per_m_k": {"100 K": 0.571, "150 K": 0.898, "200 K": 1.14, "250 K": 1.31, "300 K": 1.43, "400 K": 1.58, "500 K": 1.67, "600 K": 1.73}}, "dielectric_response": {"method": "Perturbation theory in r²SCAN+rVV10 by our DFT code, on a shifted 2×2×2 mesh, with the ions' part from the harmonic modes at Γ. One soft mode can dominate that part in a cell.", "known_error": "These weren't themselves checked against measurements. In 356 oxide cells both constants were a median 2% above those of a method in VASP, whose static constant erred by about 25% against measured oxides. That one was 1.6 to 1.8 times too high for five of nine films with much La or Zr, and only 0.4 to 0.6 of the four highest measured constants, those of Nb₂O₅, SrTa₂O₆, LaLuO₃ and a bismuth borate.", "electronic_dielectric_constant": 2.87, "static_dielectric_constant": 9.2, "mean_born_charges_e": {"Al": 2.69, "Mg": 1.99, "O": -1.88, "Zr": 4.59}}, "run_times": ["r²SCAN+rVV10 relaxation, perturbation theory with a field and Allen–Feldman sums in our DFT code (101 atoms): 412 s on 16 vCPUs (AMD EPYC)."]}